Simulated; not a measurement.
{"formula": "TlCrPa2O8", "space_group": "Cmmm", "property": "altermagnetism and spin splitting", "method": {"name": "r²SCAN", "program": "dft", "known_error": "Its classing of a given order agreed with a second analysis for all 137 antiferromagnets in our tests, so it is as sure as the calculated order and structure."}, "notes": ["These values belong to the calculated collinear order, which may well not be the real one, and another order would have others.", "In the calculated order, spins are opposed in all of the Cr–Cr pairs at 4.81 Å and in none at 6.79 Å. The real crystal's pattern can be another.", "The values leave out spin–orbit coupling.", "The remaining notes are on the crystal's structure and ground state.", "Few compounds of Pa have been made, so a missing competing phase is likelier than usual.", "r²SCAN can choose the wrong magnetic order, or give one to a crystal that really has none."], "caution": "The crystal's structure or ground state is in some doubt; see the notes after the results.", "structure": {"cell": {"a": 6.813, "b": 6.791, "c": 7.105}, "sites": [["Tl", "2a", 0, 0, 0], ["Cr", "2d", 0, 0, 0.5], ["Pa", "4l", 0, 0.5, 0.2589], ["O", "4i", 0, 0.3127, 0], ["O", "4j", 0, 0.2972, 0.5], ["O", "8o", 0.1911, 0, 0.2798]], "relaxed_in": "r²SCAN", "starting_structure": "a calculated one from the Alexandria database"}, "values": {"is_altermagnet": false, "largest_spin_moment_within_a_sphere_μB": 2.44}, "ground_state": {"method": "r²SCAN", "program": "dft", "energy_above_hull_meV_per_atom": 144, "magnetic_order": "antiferromagnetic"}, "notes_on_the_results": {"notes": ["It isn't an altermagnet, since a translation takes one spin's atoms to the other's, which makes the two spins' bands the same at every k-point. None of the orders that were searched is one.", "The remaining notes are on the crystal's structure and ground state.", "Without a U, the gap in r²SCAN of a compound with moments on an open d shell can be several times too narrow."]}}